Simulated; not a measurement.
{"formula": "ZrCoIn", "space_group": "P-62m", "property": "electric field gradients and quadrupole couplings", "method": {"name": "r²SCAN", "program": "dft", "known_error": "In our tests on 74 crystals, none a known magnet or with a U, 83 quadrupole couplings lay typically 10% from the measured ones, but small ones can be far off, and in four salts with nearly degenerate d orbitals Fe's Mössbauer splittings were mostly 1.6 to 3 times too large."}, "notes": ["The gradients are for atoms at rest. Vzz is the tensor's principal value of largest size. A coupling is the size of eQVzz/h, for the isotope's tabulated quadrupole moment Q (Stone, IAEA, INDC(NDS)-0833, 2021). A site's number counts its element's sites in the structure's order.", "Spin–orbit coupling is left out, which can move the gradients at and beside In. In our tests it moved some heavy elements' by next to nothing, and Bi's in Bi₂Se₃ by over half.", "The remaining notes are on the crystal's structure and ground state.", "r²SCAN puts the magnetic metals Cr, Fe and Co too low in energy beside many of their compounds, so one that has been made can seem unstable, most of all where that element is among its competing phases.", "r²SCAN can give a metal moments that are too large, or that the real one lacks, and can choose the wrong order."], "caution": "Some of these results are doubtful; see the notes after them.", "structure": {"cell": {"a": 7.387, "c": 3.376}, "sites": [["Zr", "3f", 0.3991, 0, 0], ["Co", "1a", 0, 0, 0], ["Co", "2d", "1/3", "2/3", 0.5], ["In", "3g", 0.7327, 0, 0.5]], "relaxed_in": "r²SCAN", "starting_structure": "a calculated one from the Alexandria database"}, "values": {"sites": {"Zr": {"Vzz_1e21_V_per_m2": 3.06, "asymmetry": 0.59, "isotope": "91Zr", "quadrupole_coupling_size_MHz": 13.0, "highest_NQR_line_MHz": 3.69}, "Co1": {"Vzz_1e21_V_per_m2": 9.82, "asymmetry": 0.0, "isotope": "59Co", "quadrupole_coupling_size_MHz": 99.7, "highest_NQR_line_MHz": 21.4}, "Co2": {"Vzz_1e21_V_per_m2": 6.15, "asymmetry": 0.0, "isotope": "59Co", "quadrupole_coupling_size_MHz": 62.5, "highest_NQR_line_MHz": 13.4}, "In": {"Vzz_1e21_V_per_m2": 6.58, "asymmetry": 0.27, "Vzz_axis": "along c", "isotope": "115In", "quadrupole_coupling_size_MHz": 123, "highest_NQR_line_MHz": 20.3}}}, "ground_state": {"method": "r²SCAN", "program": "dft", "energy_above_hull_meV_per_atom": 60, "magnetic_order": "ferrimagnetic", "kind_of_order_is_decided_in_this_method": false}, "notes_on_the_results": {"notes": ["By Löwdin's projections, In's p orbital along the axis of Vzz holds 0.80 electrons, and the two across it 0.90 each on average. These counts move charge from anions to cations, so they compare only between sites with like neighbours, and to about 0.03 electron. In our tests an imbalance of under 0.2 electron followed the gradient poorly.", "At Zr, Co1 and Co2, a coarser mesh of k-points may change the gradient by up to a quarter, or by 0.04 × 10²¹ V/m² where it is small.", "The gradients are those of the magnetic state, whose order, uneven filling of the orbitals or slight distortion can give a site a gradient or an asymmetry that the structure's symmetry forbids. Where it makes a site's atoms differ, the largest is given. Vzz runs from +5.84 to +6.15 at Co2. An NQR line leaves out the hyperfine field of that order, which would split it.", "The remaining notes are on the crystal's structure and ground state.", "Another structure of this formula, one from Alexandria in space group Pmma, lies 10 meV per atom below the crystal.", "The magnetic order is undecided, since most of the net moment is that of Co spins, alone or in chains or layers, on which the other spins' couplings largely cancel, and no order was obtained that differs only in that these alternate."]}, "run_times": {"this_property": ["r²SCAN single point with electric field gradients, 2 runs (9 atoms, spin-polarised): 58 s (1,425 k-points) and 1.9 min (2,904 k-points) on 16 vCPUs (AMD EPYC).", "r²SCAN single point (9 atoms, 735 k-points, spin-polarised): 55 s on 16 vCPUs (AMD EPYC).", "Together these used 61 vCPU-minutes."]}}